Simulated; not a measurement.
{"step": "Al(dmap)Cl2* → AlCl2* + dmap*", "abbreviations": {"dmap": "1-dimethylamino-2-propoxide, C5H12NO"}, "face": "Ni₂Al₃(10-11)", "about": "Part of a network of reactions for the thermal atomic layer deposition of Ni2Al3 on itself. The slab was cut from the crystal at rev-vdW-DF2's lattice (a = 4.023, c = 4.895 Å), and is 8.5 Å thick, with its lowest 56% of atoms held and Al outermost. In rev-vdW-DF2 it had the lowest surface energy of 27 endings of 9 low-index faces that aren't polar, each in its smallest cell, at chemical potentials midway between those of the film's equilibria with its two neighbouring solids. In rev-vdW-DF2's tests of this slab with Cl, CO and an adatom, a finer k-mesh than the energies' moved an energy of adsorption by up to 0.01 eV (0.9%), a wider cell (where the site was the same) by 0.01 eV (0.9%), and more held layers by 0.04 eV (2.9%), where the percentages are of those energies' mean size.", "method": "Plane-wave PAW DFT in our DFT code. rev-vdW-DF2 made the structures and vibrations, from starts that learned potentials proposed, and r²SCAN+rVV10, optB88-vdW and RPBE are single points on those structures. optB88-vdW is close kin to rev-vdW-DF2, so their agreement shows little, and RPBE has no dispersion, so it binds large fragments too weakly. A star marks what is adsorbed. Each fragment is alone in its cell on a clean face, where a film that grows is crowded and rough. Energies are electronic, with no zero-point energy unless they say so. The slab is Al96Ni48, with its lowest 80 atoms held, in a cell of 1.93 nm² by 27.5 Å, with a dipole correction. Its k-mesh is 2×2 shifted for structures and 3×3 for energies, which are extrapolated from a Gaussian smearing of 0.2 eV. Each energy had a search for lower electronic states. rev-vdW-DF2's also tested for a magnet, and the other methods have spin only where it found one. Wavenumbers are with the slab held still, so by the reduced mass the stretch of a bond to one of its atoms is too low, by up to about half where that atom is much the lighter. Reactants and products are each at their lowest found, and apart, from runs that aren't among those timed here. Free molecules and solids were relaxed in rev-vdW-DF2 too, in cells and meshes of their own, and each method has one cutoff for them and the slab. Atoms count as bonded within 1.22 times the sum of their covalent radii plus 0.1 Å, and hollows of different stacking aren't told apart.", "search": "The learned potential PET-MAD began 32 scans, and refined the lowest. Another learned potential climbed from 32 copies of the lowest tops. DFT tried 2 of the lowest paths, and a lower one may exist. Moves between sites and conformers are taken to be faster than the step. One calculator jumped between all these structures, which is the likely cause of any warning on its trajectory's energy.", "known_errors": ["Against 15 barriers of small molecules on Ru, Rh, Ir and NiAl, derived from measurements (three are those of functionals that match molecular beams, one of them RPBE), the mean absolute error was 0.41 eV (46% of the mean size) in rev-vdW-DF2, 0.50 (55%) in r²SCAN+rVV10, 0.35 (39%) in optB88-vdW and 0.16 (18%) in RPBE. On average rev-vdW-DF2 put the 7 from the gas 0.56 eV (77%) too low, the 5 splittings on the surface 0.29 eV (31%) too low and the 3 recombinations 0.28 eV (22%) too high. In rev-vdW-DF2, 29 differences between them of over 0.2 eV (0.87 on average) were 58% off, and 86% had the right sign. So rev-vdW-DF2 missed our pass mark (0.2 eV and 25%, with differences under 50% off and 85% right in sign). RPBE met it. Trends between faces are barely tested. No measured case had a halogen, a precursor or a large ligand, or was on Mo or a silicide.", "In all 26 whole reactions that were checked against tabulated enthalpies (of metal halides, carbonyls and RuO₄), all four methods put the way from the gaseous precursor to the film too far uphill, by a mean 1.6 to 1.9 eV a molecule (47% to 57% of the mean size). Their spread doesn't show this error, and how it's shared among the steps is unknown.", "A random 162 steps were searched again on PET-MAD alone, about three times as hard and from another seed. In rev-vdW-DF2 its top was over 0.1 eV lower (about 14% of a typical barrier) in 24, and that much higher in 11. Only 10 of the lower ones were converged saddles that lead to the products, and those were at most 0.5 eV lower.", "As a test of the program alone, VASP made r²SCAN+rVV10 single points on the same structures for 1099 steps of smaller fragments without spin. Its barriers differed from our DFT code's by a mean 0.004 eV (0.6% of their mean size), and by at most 0.03."], "outcome": "The top is a saddle that was converged on DFT's forces, with a negative curvature along its mode. DFT relaxations from its two sides gave the structures before and after it. Those could stop at 0.05 eV/Å, so either may be a shelf and no true minimum. It's the highest point of a path of several stages, not all of which DFT followed.", "top_above_the_reactants_eV": {"rev-vdW-DF2": 1.16, "r²SCAN+rVV10": 1.36, "optB88-vdW": 1.16, "RPBE": 1.04, "range": "0.32 eV, 27% of their mean size (0.20 eV without RPBE)"}, "top_above_the_free_molecule_eV": {"rev-vdW-DF2": -0.94, "r²SCAN+rVV10": -0.84, "optB88-vdW": -1.04, "RPBE": 0.32, "range": "1.36 eV, 173% of their mean size (0.20 eV without RPBE)", "signs": "differ, but only by RPBE's"}, "reaction_energy_eV": {"rev-vdW-DF2": 0.08, "r²SCAN+rVV10": 0.27, "optB88-vdW": 0.08, "RPBE": -0.09, "range": "0.36 eV, 277% of their mean size (0.19 eV without RPBE)", "signs": "differ, but only by RPBE's"}, "rates": {"about": "By transition-state theory, at kT/h over the highest in free energy of the top and the two sides, with no tunnelling, diffusion or count of equivalent paths. Where two fragments meet, a constant is per site, and is to be multiplied by both coverages. The adsorbate's atoms vibrate harmonically on a rigid slab, with imaginary modes and those under 50 cm⁻¹ raised to that, which understates the entropy of what is loosely bound.", "°C": [200, 300, 400], "forward": {"rev-vdW-DF2_zero_point_change_to_the_top_eV": -0.07, "rev-vdW-DF2_prefactor_over_the_top_at_300_°C_per_s": "1.9e+13", "log10_rate_constant_per_s": {"rev-vdW-DF2": [1.6, 3.7, 5.2], "r²SCAN+rVV10": [-0.5, 2.0, 3.7], "optB88-vdW": [1.7, 3.8, 5.2], "RPBE": [2.9, 4.7, 6.1], "range": [3.4, 2.7, 2.4], "range_without_RPBE": [2.2, 1.8, 1.5]}}, "backward": {"rev-vdW-DF2_zero_point_change_to_the_top_eV": -0.04, "rev-vdW-DF2_prefactor_over_the_top_at_300_°C_per_s": "9.6e+12", "log10_rate_constant_per_s": {"rev-vdW-DF2": [1.9, 3.9, 5.2], "r²SCAN+rVV10": [1.7, 3.7, 5.1], "optB88-vdW": [1.9, 3.8, 5.2], "RPBE": [1.3, 3.4, 4.8], "range": [0.6, 0.5, 0.4], "range_without_RPBE": [0.2, 0.2, 0.1]}}, "from_the_gas": {"about": "Of an ideal gas that is trapped at every collision, and then either leaves or takes this step, on 15 sites a nm².", "collisions_per_site_and_s_at_10_Pa": [5700.0, 5200.0, 4800.0], "log10_chance_per_collision": {"rev-vdW-DF2": [0.0, 0.0, 0.0], "r²SCAN+rVV10": [0.0, 0.0, 0.0], "optB88-vdW": [0.0, 0.0, 0.0], "RPBE": [-8.3, -7.6, -7.0], "range": [8.3, 7.6, 7.0], "range_without_RPBE": [0.0, 0.0, 0.0]}}}, "in_rev-vdW-DF2": {"apart": {"Al(dmap)Cl2*": "Al to 2 Al; O to 1 Al; Cl to 1 Al", "AlCl2*": "Al to 2 Al; Cl to 1 Al", "dmap*": "O to 2 Al; N to 1 Al"}, "along_the_path": {"before": {"eV_against_the_top_on_the_structures_mesh": -0.77, "parting_Al1–N12_Å": 2.09, "bonded": "Al to 1 Al; O to 2 Al"}, "top": {"eV_against_the_top_on_the_structures_mesh": 0.0, "parting_Al1–N12_Å": 3.63, "bonded": "Al to 3 Al; O to 2 Al; Cl to 1 Al"}, "after": {"eV_against_the_top_on_the_structures_mesh": -0.66, "parting_Al1–N12_Å": 5.09, "bonded": "Al to 2 Al; O to 2 Al; N to 1 Al; Cl to 1 Al"}}, "at_the_top": {"bonds_to_the_slab_Å": {"Al1–Al(s)": [2.54, 2.98, 3.01], "O8–Al(s)": [1.89, 1.96], "Cl22–Al(s)": [2.46]}, "own_bonds_Å": {"C2–C6": 1.52, "C6–O8": 1.46, "C6–C9": 1.53, "C9–N12": 1.46, "N12–C13": 1.46, "N12–C17": 1.46, "Al1–Cl21": 2.19, "Al1–Cl22": 2.29}, "bader_charge_e": -1.81, "bader_charges_e": {"Al1": 0.89, "C2": 0.01, "C6": 0.45, "O8": -1.43, "C9": 0.34, "N12": -0.96, "C13": 0.33, "C17": 0.32, "Cl21": -0.82, "Cl22": -0.9}, "work_function_eV": {"clean": 3.88, "with_it": 3.78}, "largest_move_of_a_slab_atom_Å": 0.48, "wavenumbers_cm-1": "40i 41 49 57 76 86 93 101 112 125 149 151 162 181 198 248 255 282 318 339 354 389 406 437 442 498 536 824 835 890 909 1029 1032 1036 1073 1083 1103 1137 1186 1255 1275 1298 1329 1348 1361 1390 1407 1422 1428 1434 1439 1443 1447 1457 2801 2814 2823 2913 2921 2946 2966 2976 2992 2999 3006 3033", "structure_Å": "Al1 0.00 0.00 2.08; C2 -2.72 -4.36 3.11; H3 -1.90 -4.97 2.67; H4 -3.67 -4.63 2.62; H5 -2.80 -4.63 4.17; C6 -2.42 -2.88 2.96; H7 -1.48 -2.64 3.46; O8 -2.23 -2.54 1.55; C9 -3.55 -2.02 3.53; H10 -3.85 -2.45 4.52; H11 -4.43 -2.13 2.87; N12 -3.22 -0.61 3.65; C13 -4.41 0.23 3.65; H14 -4.11 1.29 3.64; H15 -5.06 0.06 4.54; H16 -5.01 0.04 2.74; C17 -2.42 -0.33 4.84; H18 -3.00 -0.50 5.77; H19 -2.09 0.72 4.83; H20 -1.53 -0.97 4.86; Cl21 0.78 -1.55 3.41; Cl22 1.66 1.55 2.40; Al(s) -0.78 -2.26 0.26; Al(s) 1.90 1.00 0.02; Al(s) -1.46 0.71 0.13; Al(s) -3.45 -2.69 0.13"}}, "notes": ["Whatever has over nine atoms other than H is in a wider cell than the rest. Each energy is taken against its own cell's clean slab.", "No barrier was sought between the gas and its adsorbed state."], "run_times": ["a search for a fragment's poses with the learned potential PET-MAD (166 atoms): 1,418 s on 16 vCPUs (AMD EPYC).", "a search for a step's saddles with the learned potential PET-MAD (166 atoms): 4,152 s on 16 vCPUs (Intel Xeon).", "rev-vdW-DF2 search for a saddle and its ends in our DFT code, with the learned potential PET-MAD choosing the steps (166 atoms): 4,169 s on 16 vCPUs (Intel Xeon).", "rev-vdW-DF2 relaxation of a slab in our DFT code (144 atoms): 128 s on 16 vCPUs (Intel Xeon).", "rev-vdW-DF2 single point on a slab in our DFT code, with a search for lower electronic states, 2 runs (144 atoms): 99 to 707 s each on 16 vCPUs (AMD EPYC, Intel Xeon).", "r²SCAN+rVV10 single point on a slab in our DFT code, with a search for lower electronic states, 2 runs (144 to 166 atoms): 362 to 380 s each on 16 vCPUs (AMD EPYC, Intel Xeon).", "optB88-vdW single point on a slab in our DFT code, with a search for lower electronic states, 2 runs (144 to 166 atoms): 102 to 107 s each on 16 vCPUs (AMD EPYC).", "RPBE single point on a slab in our DFT code, with a search for lower electronic states, 2 runs (144 to 166 atoms): 76 to 102 s each on 16 vCPUs (AMD EPYC).", "searches for saddles and their ends with a learned potential, and not DFT (166 atoms): 12 s on one shared H100.", "a run of our DFT code that needed more memory (166 atoms): 386 s on 16 vCPUs (Intel Xeon).", "rev-vdW-DF2 single point on a slab in our DFT code, with a search for lower electronic states (166 atoms): 262 s on 32 vCPUs (AMD EPYC).", "rev-vdW-DF2 force constants of an adsorbate by finite differences in our DFT code, 4 runs (166 atoms): 1,117 to 1,931 s each on 16 vCPUs (AMD EPYC, Intel Xeon)."]}